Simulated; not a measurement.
{"formula": "C13H17BrN2O", "space_group": "P2_1", "property": "refractive index and optical absorption", "method": {"name": "r²SCAN+rVV10 by independent particles, moved to HSE06's gap, without excitons, local fields, phonons or spin–orbit coupling", "program": "dft", "known_error": "In our tests on three crystals of molecules or rare-gas atoms the refractive index was 6 to 9% too high, partly because their relaxed cells are denser than the measured ones."}, "notes": ["Local fields, which are strong in a molecule or a molecular ion, would lower the index most along its bonds, and can halve the birefringence, though they hardly changed a carbonate's.", "The onsets rest on HSE06's gap, which is too narrow in such crystals, and leave out excitons, which lower a real edge and so take back much of that error, or reverse it. In our two tests, that gap lay 0.3 and 0.4 eV above the measured edge of absorption.", "Coordinates of k are in the reciprocal axes of the conventional cell.", "The remaining notes are on the crystal's structure and ground state.", "In a crystal of molecules, the gap in r²SCAN+rVV10 was typically 35 to 45% narrower than by G₀W₀ in our tests."], "values": {"refractive_index_at_long_wavelengths": 1.7, "electronic_permittivity": 2.91, "refractive_index_at_589_nm": 1.74, "refractive_index_at_589_nm_by_polarisation": {"perpendicular to the ab plane": 1.64, "along a": 1.75, "along b": 1.82}, "birefringence_at_long_wavelengths": 0.166, "birefringence_at_589_nm": 0.187, "abbe_number": 30, "onset_of_direct_absorption_at_1_per_μm_eV": 4.79, "onset_above_band_gap_eV": 0.02, "onset_of_direct_absorption_at_10_per_μm_eV": 4.94, "direct_absorption_at_589_nm_per_μm": 0, "efficiency_of_an_ideal_solar_cell_0.5_μm_thick_by_direct_absorption_percent": 0.0}, "structure": {"cell": {"a": 6.996, "b": 8.413, "c": 11.037, "beta": 102.17}, "sites": [["C", "2a", 0.0384, 0, 0.1442], ["C", "2a", 0.2127, 0.1034, 0.805], ["C", "2a", 0.2672, 0.7348, 0.5405], ["C", "2a", 0.2284, 0.9453, 0.8442], ["C", "2a", 0.2602, 1.0012, 0.1629], ["C", "2a", 0.2769, 0.9172, 0.5521], ["C", "2a", 0.3222, 0.8436, 0.3601], ["C", "2a", 0.3609, 0.8567, 0.2312], ["C", "2a", 0.3819, 0.1883, 0.8035], ["C", "2a", 0.4169, 0.4591, 0.1176], ["C", "2a", 0.4112, 0.8746, 0.8822], ["C", "2a", 0.4143, 0.3543, 0.7623], ["C", "2a", 0.4371, 0.6154, 0.1577], ["H", "2a", 0.0241, 0.5998, 0.9143], ["H", "2a", -0.0086, 0.0111, 0.2322], ["H", "2a", 0.0225, 0.3905, 0.9014], ["H", "2a", 0.0695, 0.1563, 0.7734], ["H", "2a", 0.126, 0.6877, 0.5505], ["H", "2a", 0.0965, 0.8768, 0.8416], ["H", "2a", 0.1383, 0.9678, 0.5636], ["H", "2a", 0.285, 0.5978, 0.3752], ["H", "2a", 0.2742, 0.4043, 0.0914], ["H", "2a", 0.3047, 0.0836, 0.4056], ["H", "2a", 0.3033, 1.005, 0.0735], ["H", "2a", 0.32, 0.1082, 0.2138], ["H", "2a", 0.3842, 0.6775, 0.6072], ["H", "2a", 0.3313, 0.3796, 0.6686], ["H", "2a", 0.3942, 0.9557, 0.6275], ["H", "2a", 0.3772, 0.444, 0.8255], ["H", "2a", 0.4212, 0.7514, 0.9123], ["O", "2a", 0.2831, 0.7124, 0.1659], ["N", "2a", 0.2962, 0.7086, 0.4143], ["N", "2a", 0.3185, 0.9664, 0.4329], ["Br", "2a", 0.2129, 0.3341, 0.3936]], "relaxed_in": "r²SCAN+rVV10", "starting_structure": "a measured one from the Crystallography Open Database"}, "ground_state": {"method": "r²SCAN+rVV10", "program": "dft", "energy_above_hull_meV_per_atom": 158, "magnetic_order": "none"}, "notes_on_the_results": {"notes": ["Every transition is moved up by 0.84 eV, which makes the least direct gap 4.79 eV, as in HSE06. That is also its band gap, to within 0.02 eV.", "The transition across r²SCAN+rVV10's least direct gap, at the zone-boundary point k = (0.5, 0, 0), is weak: its Kane energy 2|p|²/m is 0.38 eV, as a mean over polarisations. The first transition at that point whose mean Kane energy is 1 eV or more lies 0.81 eV higher.", "Some polarisation reaches 1 per μm at 4.79 eV, and at 4.97 eV all of them do, a spread of 0.17 eV. The first polarisation lies along b and the last at 21° from c, 90° apart.", "Up to 12 eV, the mean ε₂, smoothed by 0.1 eV, has peaks of 3.1 at 5.6 eV, 2.6 at 6.7 eV, 1.3 at 8.0 eV and 2.0 at 9.0 eV.", "The remaining notes are on the crystal's structure and ground state.", "Its volume ends 7% smaller than in the measured structure from which it began. The calculation leaves out thermal and zero-point expansion."]}, "run_times": {"this_property": ["HSE06 single point with band energies (68 atoms, 12 k-points, bands at 7 k-points): 30 s on 16 vCPUs (AMD EPYC).", "r²SCAN+rVV10 single point with independent-particle optics (68 atoms, 30 k-points, 250 bands, k·p interpolation between the k-points): 27 s on 16 vCPUs (AMD EPYC).", "r²SCAN+rVV10 single point with independent-particle optics (68 atoms, 30 k-points, 1 k-point for the optics, 101 empty bands): 42 s on 16 vCPUs (Intel Xeon).", "Together these used 26 vCPU-minutes."]}}